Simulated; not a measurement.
{"formula": "Ba3Pd3In8", "space_group": "Immm", "property": "plasma frequency and Fermi velocity", "method": {"name": "r²SCAN", "program": "The DFT code and BoltzTraP2 26.3.1", "known_error": "In our tests on 28 metals, its plasma frequencies missed the measured ones by 13% in the median and were mostly too high, most of all in the magnets Fe and FeSn, at 1.7 and 2.6 times the measured."}, "notes": ["BoltzTraP2 interpolated the bands from 662 irreducible k-points. The sums over the Fermi surface are at 300 K, without spin–orbit coupling. The plasma frequency is Drude's, unscreened. All electrons are taken to have one mean free path λ, which isn't calculated. Correlations that make electrons heavier are left out."], "structure": {"cell": {"a": 4.81, "b": 11.52, "c": 13.625}, "sites": [["Ba", "2a", 0, 0, 0], ["Ba", "4i", 0, 0, 0.3353], ["Pd", "2d", 0.5, 0, 0.5], ["Pd", "4h", 0, 0.2497, 0.5], ["In", "8l", 0, 0.2861, 0.1103], ["In", "8l", 0, 0.3576, 0.3219]], "relaxed_in": "r²SCAN", "starting_structure": "a calculated one from the Alexandria database"}, "values": {"plasma_frequency_eV": 2.74, "rms_fermi_velocity_1e5_m_per_s": 5.26, "resistivity_times_mean_free_path_1e-16_ohm_m2": 36.7, "lowest_plasma_frequency_eV": 2.44, "highest_plasma_frequency_eV": 3.15, "resistivity_times_mean_free_path_along_best_axis_1e-16_ohm_m2": 24.4, "resistivity_times_mean_free_path_along_worst_axis_1e-16_ohm_m2": 52.0}, "ground_state": {"method": "r²SCAN", "program": "dft", "energy_above_hull_meV_per_atom": 45, "magnetic_order": "none"}, "notes_on_the_results": {"notes": ["The plasma frequency is 3.15 eV along a, 2.57 along b and 2.44 along c, with a root mean square of 2.74. On their own k-mesh, these sums have 0.28 states per eV and atom at the Fermi level.", "The resistivity times λ is 24.4 × 10⁻¹⁶ Ω m² along a, 46.5 along c and 52.0 along b, with a harmonic mean of 36.7."]}, "run_times": {"this_property": ["r²SCAN single point with band energies, 7 runs (14 atoms, 135 k-points): from 13 s (bands at 259 k-points) to 1.8 min (bands at 320 k-points) on 16 vCPUs, summing to 7.0 min.", "BoltzTraP2, band interpolation and Boltzmann transport, 4 runs (14 atoms, 7 bands): from 3 s (44 irreducible k-points) to 6 s (662 irreducible k-points) on 4 vCPUs (AMD EPYC), summing to 16 s.", "Together these used 1.9 vCPU-hours."]}}